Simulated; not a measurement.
{"formula": "EuScGe", "space_group": "I4/mmm", "property": "magnetic ground state among collinear orders", "method": {"name": "r²SCAN", "program": "dft", "known_error": "On compounds whose moments are Eu's in our tests, it told rightly whether a magnet has a net moment or is an antiferromagnet in 40 of 65, gave a net moment to 25 of the 51 antiferromagnets, and gave moments to all 6 that have no magnetic order. Its competing phases and elements may have used one too. Put on one zero, their energies agreed within 0.13 meV per atom in nine of ten, but about one magnetic run in fifty ended in another state."}, "notes": ["The moments are spins alone, and a site's is that within a sphere whose radius is about 0.4 of its atom's shortest bond.", "r²SCAN puts Eu's filled 4f levels too high, which narrows the gap of a compound of divalent Eu or closes it, and its volume can be 5% too small.", "r²SCAN can choose the wrong magnetic order in a metal."], "caution": "Some of these results are doubtful; see the notes after them.", "values": {"magnetic_order": "antiferromagnetic", "kind_of_order_is_decided_in_this_method": true, "net_moment_μB_per_formula_unit": 0.0, "site_moments_μB": {"Eu": [6.88, -6.88], "Ge": [0.06, -0.06]}, "list_of_orders": [{"order": "the ground state's order (spins opposed in none of the Eu–Eu pairs at 3.91 Å, none at 4.38 Å and all at 5.62 Å)", "energy_meV_per_magnetic_atom": -29}, {"order": "spins opposed in all of the Eu–Eu pairs at 3.91 Å, none at 4.38 Å and all at 5.62 Å", "energy_meV_per_magnetic_atom": -2.1}, {"order": "parallel spins", "energy_meV_per_magnetic_atom": 0}, {"order": "spins opposed in half of the Eu–Eu pairs at 3.91 Å, half at 4.38 Å and none at 5.62 Å", "energy_meV_per_magnetic_atom": 12.8}]}, "structure": {"cell": {"a": 4.386, "c": 15.999}, "sites": [["Eu", "4e", 0, 0, 0.1756], ["Sc", "4c", 0, 0.5, 0], ["Ge", "4e", 0, 0, 0.3809]], "relaxed_in": "r²SCAN", "starting_structure": "a calculated one from the Materials Project"}, "ground_state": {"method": "r²SCAN", "program": "dft", "energy_above_hull_meV_per_atom": 16}, "notes_on_the_results": {"notes": ["By their coarse meshes of k-points, the list's energies can be several meV off.", "Spins are parallel out to 4.39 Å, and opposed in all of the Eu–Eu pairs at 5.62 Å and in none at 6.20 Å. The spins form (001) layers 2.4 to 5.6 Å apart, two up and two down.", "This is the lowest state found from eight collinear starts. The list's distances and energies, per Eu, are from rougher runs with fewer k-points, on the structure relaxed from parallel spins. With the two compared states relaxed and with the full k-points, this state lies 29 meV per Eu below parallel spins. The list leaves out further states, from +18.0 up."]}}